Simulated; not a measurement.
{"material": "amorphous Al₀.₆Ti₀.₄O₁.₇ on InGaAs₂", "family": "amorphous insulators on silicon, germanium and other cubic channels", "design": {"channel": "InGaAs2", "host": "Al", "guest": "Ti", "share": 0.4, "nitrogen": 0}, "what": "one cell of amorphous Al₀.₆Ti₀.₄O₁.₇", "formula": "Al26Ti17O73", "method": "Quenched from the melt with the learned potential PET-MAD, which also gave the vibrations, and relaxed with its cell in r²SCAN (our DFT code). The gap with vibrations is from one snapshot, so its difference from the gap at rest is noisy. A gap is at Γ. It passes over one filled level for every 20 anions, and up to as many empty ones that are spread over fewer than ten atoms. The optical permittivity is from r²SCAN in VASP.", "check_against_measurements": {"summary": "This method failed its check, against internal photoemission from one group on 12 channels and photoemission from seven groups on silicon. Between channels, a change in the insulator's conduction edge over the channel's valence edge was 0.68 eV off (root mean square), where 0.5 was allowed and predicting no change gives 0.70. A change of insulator was 0.69 eV off for electrons, against 0.64, and 0.87 for holes, against 0.92. Without silica, both were about twice as far off as predicting no change. Against internal photoemission, the conduction edges of insulators other than silica lay 0.5 eV too low on silicon, on average, and 0.5 eV too high on germanium. Barriers for holes were 0.7 eV too high on average, and Al₂O₃'s and HfO₂'s on silicon 0.9 to 2.3 eV too high. Nine of the alloy channels weren't compared, SiGe among them. The channel's gap, which the barrier for electrons subtracts, is unchecked, as are the density, the permittivity and the bonds.", "properties": {}}, "caveats": ["By our own rule, a cell is partly crystallised if its cations' strongest Bragg peak is over half a perfect crystal's. Glassy ones have 0.15 to 0.4 of it, and some lie between.", "The hybrid's gaps of these glasses can miss those of real films by about 2 eV either way. Silica's is 9.9 eV against a measured 8.9 (Afanas'ev and Stesmans, 2000)."], "quench_ps": 14.1, "partly_crystallised": false, "density_g_cm3": 3.168, "optical_permittivity_zz": 3.46, "gap_ev": {"r2scan": 3.778, "hse06": 5.092, "dielectric_dependent_pbe0": 6.27, "dielectric_dependent_pbe0_with_vibrations": 5.916}, "cations": {"Al": {"anions_around": 4.577, "median_bond_angstrom": 1.799}, "Ti": {"anions_around": 5.118, "median_bond_angstrom": 1.912}}, "largest_force_left_ev_angstrom": 0.024, "structure_from_learned_potential": {"lattice_angstrom": [[11.324, 0.0, 0.0], [0.0, 11.324, 0.0], [0.0, 0.0, 11.324]], "sites_fractional": [["O", 0.2144, 0.9942, 0.3399], ["O", 0.7308, 0.5581, 0.1985], ["O", 0.1875, 0.6092, 0.5391], ["O", 0.1589, 0.878, 0.8469], ["O", 0.878, 0.1624, 0.42], ["O", 0.5513, 0.8087, 0.4921], ["O", 0.9608, 0.9983, 0.7529], ["Ti", 0.0877, 0.626, 0.184], ["O", 0.7433, 0.7238, 0.5688], ["O", 0.0851, 0.3764, 0.5051], ["O", 0.5472, 0.0565, 0.1251], ["O", 0.1705, 0.7617, 0.2017], ["O", 0.3513, 0.2357, 0.0553], ["O", 0.7043, 0.9461, 0.849], ["Al", 0.9652, 0.15, 0.8112], ["O", 0.447, 0.6211, 0.5738], ["Ti", 0.6, 0.6571, 0.6134], ["Al", 0.8353, 0.5163, 0.5763], ["O", 0.965, 0.9746, 0.2716], ["O", 0.3695, 0.6398, 0.28], ["O", 0.0305, 0.2343, 0.704], ["Ti", 0.4139, 0.8317, 0.5877], ["Ti", 0.1098, 0.8951, 0.2781], ["Al", 0.467, 0.569, 0.8621], ["Ti", 0.4421, 0.3591, 0.0514], ["O", 0.3808, 0.4617, 0.152], ["Al", 0.7333, 0.7131, 0.2256], ["O", 0.5303, 0.7991, 0.7153], ["O", 0.7234, 0.7757, 0.0838], ["Al", 0.4906, 0.1484, 0.573], ["Al", 0.8047, 0.994, 0.734], ["Al", 0.0962, 0.4997, 0.9531], ["O", 0.4126, 0.8044, 0.1529], ["O", 0.2694, 0.7563, 0.9808], ["Ti", 0.3029, 0.3561, 0.8039], ["O", 0.7297, 0.3442, 0.3663], ["Al", 0.9241, 0.7491, 0.4513], ["O", 0.8609, 0.9737, 0.0416], ["O", 0.438, 0.4133, 0.8903], ["O", 0.9456, 0.5958, 0.4999], ["Ti", 0.791, 0.8562, 0.969], ["O", 0.5463, 0.2048, 0.9437], ["Al", 0.9136, 0.2708, 0.0468], ["O", 0.8822, 0.7746, 0.8646], ["O", 0.8167, 0.3601, 0.1632], ["Al", 0.078, 0.9061, 0.7173], ["O", 0.5484, 0.4602, 0.3408], ["O", 0.1787, 0.3907, 0.8822], ["O", 0.719, 0.9556, 0.3703], ["Ti", 0.5625, 0.9558, 0.7481], ["Al", 0.6179, 0.3928, 0.4685], ["Al", 0.3997, 0.4892, 0.3061], ["Al", 0.0854, 0.5219, 0.46], ["O", 0.2767, 0.7541, 0.6767], ["O", 0.3258, 0.591, 0.7998], ["O", 0.3324, 0.1787, 0.5364], ["O", 0.4637, 0.9892, 0.8661], ["Ti", 0.2157, 0.0611, 0.4922], ["O", 0.9511, 0.6318, 0.0977], ["O", 0.3218, 0.0012, 0.0375], ["Al", 0.9597, 0.679, 0.7726], ["Al", 0.9754, 0.0462, 0.1144], ["O", 0.3127, 0.416, 0.4028], ["O", 0.943, 0.1878, 0.1786], ["O", 0.8598, 0.3655, 0.5712], ["O", 0.5849, 0.3329, 0.137], ["Al", 0.8741, 0.0084, 0.3939], ["Al", 0.1746, 0.7721, 0.5413], ["O", 0.0824, 0.5344, 0.307], ["O", 0.1025, 0.9545, 0.1017], ["O", 0.0896, 0.1371, 0.4907], ["O", 0.8102, 0.1487, 0.767], ["O", 0.5966, 0.5884, 0.7748], ["Ti", 0.6001, 0.0464, 0.3108], ["O", 0.5735, 0.1437, 0.7119], ["Al", 0.2236, 0.7198, 0.8318], ["O", 0.5942, 0.7321, 0.291], ["Ti", 0.6484, 0.1873, 0.0857], ["O", 0.3209, 0.8061, 0.4581], ["O", 0.698, 0.9637, 0.628], ["Ti", 0.9844, 0.2669, 0.5533], ["O", 0.9714, 0.4151, 0.0047], ["O", 0.6759, 0.5123, 0.5544], ["O", 0.1849, 0.5592, 0.0709], ["Ti", 0.4538, 0.7773, 0.3278], ["O", 0.754, 0.5297, 0.9583], ["Ti", 0.3471, 0.6604, 0.1013], ["O", 0.6919, 0.3673, 0.7802], ["O", 0.1711, 0.9378, 0.5951], ["Al", 0.7309, 0.5131, 0.8102], ["O", 0.4616, 0.9516, 0.2997], ["Al", 0.3081, 0.5838, 0.6373], ["O", 0.8479, 0.7398, 0.3202], ["O", 0.4442, 0.9888, 0.614], ["O", 0.307, 0.4178, 0.6503], ["O", 0.8548, 0.5656, 0.7283], ["O", 0.0745, 0.795, 0.4165], ["Al", 0.7116, 0.866, 0.5063], ["Al", 0.2043, 0.9012, 0.9976], ["Ti", 0.8442, 0.5128, 0.0817], ["Al", 0.3505, 0.3353, 0.522], ["O", 0.9929, 0.1616, 0.9617], ["Al", 0.4282, 0.9568, 0.1438], ["O", 0.088, 0.622, 0.8488], ["O", 0.0348, 0.7656, 0.663], ["Ti", 0.6723, 0.2223, 0.8189], ["O", 0.7652, 0.2232, 0.982], ["O", 0.714, 0.1505, 0.2318], ["O", 0.3224, 0.1953, 0.8157], ["Ti", 0.398, 0.1207, 0.9354], ["Al", 0.671, 0.4227, 0.2427], ["O", 0.8783, 0.8952, 0.5029], ["O", 0.4638, 0.6221, 0.0052], ["Al", 0.8331, 0.2425, 0.2905], ["O", 0.5077, 0.3147, 0.5464], ["O", 0.5603, 0.1245, 0.4349]]}, "structure_after_r2scan": {"lattice_angstrom": [[11.191, -0.404, 0.003], [-0.404, 11.478, 0.034], [0.003, 0.034, 10.961]], "sites_fractional": [["O", 0.2126, 0.0034, 0.3491], ["O", 0.7569, 0.5664, 0.2186], ["O", 0.1776, 0.6044, 0.5414], ["O", 0.1516, 0.8598, 0.8589], ["O", 0.8716, 0.1885, 0.4282], ["O", 0.5559, 0.8004, 0.4855], ["O", 0.9716, 0.9975, 0.7623], ["Ti", 0.1115, 0.6363, 0.1826], ["O", 0.7515, 0.7386, 0.593], ["O", 0.0663, 0.373, 0.4875], ["O", 0.5562, 0.0557, 0.1205], ["O", 0.1726, 0.7929, 0.1768], ["O", 0.3592, 0.2193, 0.055], ["O", 0.7225, 0.9345, 0.8311], ["Al", 0.9705, 0.1429, 0.8163], ["O", 0.4429, 0.6071, 0.569], ["Ti", 0.6, 0.6604, 0.6103], ["Al", 0.8293, 0.508, 0.5874], ["O", 0.9674, 0.9923, 0.2825], ["O", 0.3478, 0.6294, 0.2701], ["O", 0.0642, 0.2363, 0.7162], ["Ti", 0.4164, 0.8313, 0.5842], ["Ti", 0.1004, 0.9081, 0.276], ["Al", 0.4616, 0.5583, 0.8495], ["Ti", 0.4454, 0.3548, 0.0341], ["O", 0.3878, 0.4631, 0.1327], ["Al", 0.7313, 0.7153, 0.2464], ["O", 0.5226, 0.7955, 0.7145], ["O", 0.7363, 0.7843, 0.1035], ["Al", 0.4848, 0.1452, 0.5721], ["Al", 0.8194, 0.9873, 0.6962], ["Al", 0.11, 0.4973, 0.9444], ["O", 0.432, 0.7933, 0.145], ["O", 0.2853, 0.7512, 0.9753], ["Ti", 0.2189, 0.2944, 0.7668], ["O", 0.7295, 0.3572, 0.3717], ["Al", 0.9151, 0.7568, 0.5003], ["O", 0.8635, 0.9866, 0.0382], ["O", 0.4487, 0.4094, 0.8814], ["O", 0.9336, 0.5928, 0.5007], ["Ti", 0.7979, 0.8595, 0.9721], ["O", 0.55, 0.204, 0.9326], ["Al", 0.9181, 0.2826, 0.0474], ["O", 0.8932, 0.7694, 0.8847], ["O", 0.8249, 0.372, 0.1648], ["Al", 0.0756, 0.8982, 0.727], ["O", 0.544, 0.4584, 0.3325], ["O", 0.1867, 0.3833, 0.8859], ["O", 0.7352, 0.9831, 0.3753], ["Ti", 0.5733, 0.9519, 0.7481], ["Al", 0.6098, 0.399, 0.4658], ["Al", 0.3942, 0.4841, 0.2925], ["Al", 0.0669, 0.5237, 0.4576], ["O", 0.2726, 0.7629, 0.6722], ["O", 0.3223, 0.5928, 0.7919], ["O", 0.3177, 0.1759, 0.5487], ["O", 0.4794, 0.9913, 0.8723], ["Ti", 0.1948, 0.062, 0.5009], ["O", 0.9722, 0.6467, 0.1027], ["O", 0.3242, 0.9837, 0.0447], ["Al", 0.9571, 0.6753, 0.7858], ["Al", 0.9797, 0.0668, 0.113], ["O", 0.3089, 0.4006, 0.3922], ["O", 0.9444, 0.2024, 0.1847], ["O", 0.8613, 0.3626, 0.5993], ["O", 0.5931, 0.3431, 0.1238], ["Al", 0.8978, 0.0364, 0.4189], ["Al", 0.1777, 0.7684, 0.5323], ["O", 0.0748, 0.5395, 0.302], ["O", 0.0983, 0.9713, 0.1037], ["O", 0.0496, 0.1103, 0.5022], ["O", 0.827, 0.1469, 0.7425], ["O", 0.5987, 0.5889, 0.7699], ["Ti", 0.6082, 0.0515, 0.3104], ["O", 0.5801, 0.1414, 0.7043], ["Al", 0.2313, 0.7192, 0.8271], ["O", 0.5817, 0.6964, 0.2905], ["Ti", 0.646, 0.1971, 0.0766], ["O", 0.3193, 0.7969, 0.4479], ["O", 0.6841, 0.9676, 0.6121], ["Ti", 0.9699, 0.2668, 0.5561], ["O", 0.9752, 0.4263, 0.9998], ["O", 0.6758, 0.5182, 0.5512], ["O", 0.1945, 0.5597, 0.0674], ["Ti", 0.4518, 0.7641, 0.3217], ["O", 0.7534, 0.5326, 0.9723], ["Ti", 0.3658, 0.6509, 0.0834], ["O", 0.6924, 0.3678, 0.778], ["O", 0.1684, 0.9335, 0.5977], ["Al", 0.721, 0.5128, 0.8214], ["O", 0.4772, 0.9356, 0.2974], ["Al", 0.3012, 0.5639, 0.6319], ["O", 0.8068, 0.7723, 0.3764], ["O", 0.4404, 0.9851, 0.6099], ["O", 0.2848, 0.4013, 0.6459], ["O", 0.8506, 0.563, 0.7388], ["O", 0.0624, 0.7957, 0.4161], ["Al", 0.7166, 0.8651, 0.49], ["Al", 0.1979, 0.878, 0.0212], ["Ti", 0.8589, 0.5242, 0.0886], ["Al", 0.3483, 0.3297, 0.5189], ["O", 0.0018, 0.1746, 0.9678], ["Al", 0.4428, 0.9441, 0.1376], ["O", 0.0912, 0.6168, 0.8412], ["O", 0.0114, 0.7643, 0.657], ["Ti", 0.6843, 0.2203, 0.8083], ["O", 0.7744, 0.227, 0.9736], ["O", 0.7116, 0.1689, 0.2302], ["O", 0.2952, 0.1652, 0.8176], ["Ti", 0.3907, 0.109, 0.9366], ["Al", 0.6736, 0.4302, 0.2401], ["O", 0.8833, 0.927, 0.5403], ["O", 0.4853, 0.6274, 0.988], ["Al", 0.8313, 0.2609, 0.2917], ["O", 0.5022, 0.3126, 0.5479], ["O", 0.547, 0.1294, 0.4265]]}, "run_times": ["r²SCAN and HSE06 on the channel's crystal in our DFT code (8 atoms): 279 s on 16 vCPUs (AMD EPYC).", "melt, quench and vibrations of the glass with PET-MAD, 6 runs (116 atoms): 2,642 to 3,675 s each on 4 vCPUs (AMD EPYC).", "r²SCAN relaxation of the glass in our DFT code, 6 runs (116 atoms): 158 to 396 s each on 16 vCPUs (AMD EPYC, Intel Xeon).", "levels of the glass in our DFT code, once with HSE06 and twice with dielectric-dependent PBE0, 6 runs (116 atoms): 231 to 496 s each on 16 vCPUs (AMD EPYC, Intel Xeon).", "melt and quench of the insulator on the channel with PET-MAD, 10 runs (262 atoms): 639 to 1,589 s each on 16 vCPUs (AMD EPYC, Intel Xeon).", "r²SCAN relaxation of the stack in our DFT code, 10 runs (262 atoms): 329 to 545 s each on 16 vCPUs (AMD EPYC)."]}